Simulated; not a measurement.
{"formula": "ZrN", "space_group": "Fm-3m", "property": "lattice thermal conductivity", "of": {"temperature_K": 600}, "method": {"name": "the phonons' Boltzmann equation with three-phonon, four-phonon and isotope scattering but none by electrons, and wave-like tunnelling between branches, on forces from r²SCAN", "program": "The DFT code, phono3py 4.13 and FourPhonon 1.3, with our own scripts for the force constants", "known_error": "In our test on six metals, against the lattice's part in published calculations that have the electrons' scattering, three came within 15% and three were about 2 to 4 times too high, and four carbides and nitrides that we checked for their high values were 4 to 9 times too high."}, "notes": ["The conductivity is a mean over directions, for the perfect lattice as it is at 0 K, whether or not that survives to this temperature.", "The force constants were fitted to the forces in 72 randomly displaced supercells, without the long-range forces of Born charges, which need a gap.", "In r²SCAN the crystal has no gap, or one of under 0.1 eV. Heat that electrons carry, which is most of a good metal's, is left out, and so is their scattering of phonons. In our test, InAs, InSb and black phosphorus, whose calculated gaps are under 0.1 eV, came within 13% of their measured conductivities. Cu, TiC and θ-TaN came within 15% of the lattice's part in published calculations that have that scattering, but W was 4 times as high. Al was about 2 to 3.5 times as high as published even without it.", "The strongest bonds set the cubic forces' share, which says little of a loosely held atom.", "The carriers' medians are weighted by the heat that each mode carries, and that of the free path needn't be the product of the other two. These medians follow whichever modes still carry the heat, so more scattering can raise them.", "Branches are counted from the lowest at each wavevector.", "The phonons' mesh has 9,261 wavevectors, and a listed mode's share of the heat is that of all its equivalent wavevectors together. The modes nearest Γ also stand for the longer waves that the mesh misses, so their shares, and those of the lowest frequencies, depend on the mesh. The four-phonon rates are sampled at random, so the lifetime and share of a mode that is scattered mostly that way can be far off.", "The grains' walls are taken to scatter every phonon.", "The heat capacity and the diffusivity too are the vibrations' alone.", "The supercells' electrons are smeared by 0.2 eV, which weakens any anomaly that comes from the Fermi surface.", "Wavevectors q are in the reciprocal axes of the conventional cell."], "caution": "Some of these results are doubtful; see the notes after them.", "structure": {"cell": {"a": 4.586}, "sites": [["Zr", "4a", 0, 0, 0], ["N", "4b", 0.5, 0.5, 0.5]], "relaxed_in": "r²SCAN", "starting_structure": "a measured one from the Crystallography Open Database"}, "values": {"conductivity_W_per_m_K": 46, "isotopically_pure_conductivity_W_per_m_K": 58, "conductivity_in_100_nm_grains_W_per_m_K": 22, "lattice_thermal_diffusivity_mm2_per_s": 14, "isochoric_heat_capacity_MJ_per_m3_K": 3.23, "heat_carriers": {"median_free_path_nm": 120, "median_speed_km_per_s": 3.8, "median_lifetime_ps": 26, "percent_of_heat_capacity_that_carries_half_the_heat": 2.1}, "frequency_below_which_heat_is_carried_cm-1": {"50%": 126, "90%": 194}, "percent_of_heat_by_frequency_cm-1": {"0 to 50": 7, "50 to 75": 3, "75 to 100": 15, "100 to 125": 24, "125 to 150": 19, "150 to 175": 13, "175 to 200": 12, "200 to 225": 6, "over 225": 1}, "percent_of_heat_by_branch": {"1": 33, "2": 33, "3": 32, "4": 0, "5": 0, "6": 0}, "modes_that_carry_the_most_heat": [{"branch": 3, "at": "q = (1/21, 1/21, 1/21)", "equivalent_wavevectors": 8, "frequency_cm-1": 40, "speed_km_per_s": 6.9, "lifetime_ps": 130, "percent_of_heat": 3.6}, {"branch": 3, "at": "q = (1/7, 1/7, 1/21)", "equivalent_wavevectors": 24, "frequency_cm-1": 107, "speed_km_per_s": 7.2, "lifetime_ps": 41, "percent_of_heat": 2.5}, {"branch": 1, "at": "q = (5/21, 1/7, 1/21)", "equivalent_wavevectors": 48, "frequency_cm-1": 87, "speed_km_per_s": 4.2, "lifetime_ps": 54, "percent_of_heat": 2.2}, {"branch": 1, "at": "q = (2/7, 2/21, 0)", "equivalent_wavevectors": 24, "frequency_cm-1": 90, "speed_km_per_s": 4.0, "lifetime_ps": 110, "percent_of_heat": 2.1}, {"branch": 3, "at": "q = (4/21, 2/21, 2/21)", "equivalent_wavevectors": 24, "frequency_cm-1": 121, "speed_km_per_s": 6.9, "lifetime_ps": 34, "percent_of_heat": 1.9}, {"branch": 1, "at": "q = (1/3, 1/7, 1/21)", "equivalent_wavevectors": 48, "frequency_cm-1": 110, "speed_km_per_s": 3.9, "lifetime_ps": 58, "percent_of_heat": 1.9}, {"branch": 3, "at": "q = (5/21, 1/7, 1/21)", "equivalent_wavevectors": 48, "frequency_cm-1": 144, "speed_km_per_s": 6.2, "lifetime_ps": 17, "percent_of_heat": 1.7}, {"branch": 1, "at": "q = (2/7, 4/21, 0)", "equivalent_wavevectors": 24, "frequency_cm-1": 103, "speed_km_per_s": 3.9, "lifetime_ps": 97, "percent_of_heat": 1.7}], "heat_capacity_weighted_anharmonic_linewidth_percent_of_frequency": 0.61, "cubic_forces_at_classical_thermal_displacements_percent_of_harmonic": 19, "four_phonon_percent_of_heat_carrying_phonons_scattering": 41, "tunnelling_percent_of_conductivity": 0}, "ground_state": {"method": "r²SCAN", "program": "dft", "energy_above_hull_meV_per_atom": 0, "magnetic_order": "none"}, "notes_on_the_results": {"notes": ["Its phonons live so long that scattering by electrons, which is left out, may well dominate. So the conductivity may be several times too high, and fall too fast with temperature.", "The conductivity would be 171% higher without four-phonon scattering, and 6% lower in the relaxation-time approximation. The rise without four-phonon scattering is more than those collisions' share suggests, partly since it rests on modes with little other scattering, which are sampled coarsely.", "Our own correction for the longest sound waves, which phono3py's mesh samples poorly, gives 3% of the conductivity.", "A separate calculation of its harmonic spectrum, by frozen waves, found no imaginary mode at its own wavevectors.", "The remaining notes are on the crystal's structure and ground state.", "Learned potentials relaxed some other structures of this formula and put them higher, and DFT didn't calculate them, so one may still be lower."]}, "run_times": {"this_property": ["Drawing of randomly displaced supercells: 1 s on 4 vCPUs (Intel Xeon).", "r²SCAN single point, 70 runs: from 5 s (18 atoms, 90 k-points) to 49 s (30 atoms, 120 k-points) on 16 vCPUs, summing to 18 min.", "r²SCAN single point, 6 runs (18 atoms): from 18 s (72 k-points) to 23 s (75 k-points) on 4 vCPUs, summing to 2.0 min.", "phono3py and FourPhonon, phonon Boltzmann transport with three-phonon scattering and randomly sampled four-phonon processes, after a fit of force constants to given forces (2 atoms, 9,261 three-phonon q-points): 1.8 min on 16 vCPUs (AMD EPYC).", "Together these used 5.3 vCPU-hours."]}}